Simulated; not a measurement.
{"formula": "YMgCo", "space_group": "C2/m", "property": "orbital make-up of the electronic states", "method": {"name": "r²SCAN, with Löwdin's projections of the states", "program": "our DFT code", "known_error": "In our tests on 61 crystals, our DFT code and VASP agreed within 0.05 eV on a centre and 1 point on a share nine times in ten, but another choice of orbitals often changes a share by 10 to 60% of itself, and typically moves a centre by 0.1 eV, or by 0.3 for an early metal's d and 0.7 for a metal's p."}, "notes": ["Our DFT code projects the states on free atoms' orbitals, made orthogonal by Löwdin's method, and our own script averages over energy, so counts and shares are approximate.", "A shell's centre is the mean energy of the middle 80% of its filled states, over all its element's atoms, and its marks are the means around their 10% and 90% points. Its count includes its share of the bonds, so a formally empty shell has one too.", "Energies are from the Fermi level, and states are counted down to −12 eV, or −17 for Y 4d. A shell may have gaps between its marks, so its centre is a mean and needn't be a level. Weight in a distant band can pull a mark far out, and the centre too.", "Densities of states are of both spins, and are converged to about 5%, except beside narrow peaks and in dips. Those at the Fermi level are averaged over about 0.1 eV, so beside a steep edge they take in its tail.", "The rest of the states lies in shells that aren't named, such as most elements' outer s, or in no orbital, as between the atoms. Most metals' empty p shells aren't projected on, so their neighbours' counts and shares take in part of that weight.", "The d shell of Y is wide enough to take in part of the neighbours' states, so its weight in the filled states and at the Fermi level can be too high.", "The remaining notes are on the crystal's structure and ground state.", "r²SCAN puts the magnetic metals Cr, Fe and Co too low in energy beside many of their compounds, so one that has been made can seem unstable, most of all where that element is among its competing phases.", "r²SCAN can give a metal moments that are too large, or that the real one lacks, and can choose the wrong order."], "structure": {"cell": {"a": 13.108, "b": 3.833, "c": 5.314, "beta": 101.63}, "sites": [["Y", "4i", 0.1404, 0, 0.3302], ["Mg", "4i", 0.4194, 0, 0.2071], ["Co", "4i", 0.2351, 0, 0.892]], "relaxed_in": "r²SCAN", "starting_structure": "a calculated one from the Alexandria database"}, "values": {"filled_shells": {"Y 4d": {"electrons_per_atom": 2.3, "centre_eV": -1.55, "lower_mark_eV": -3.5, "upper_mark_eV": -0.2}, "Co 3d": {"electrons_per_atom": 7.9, "centre_eV": -2.17, "lower_mark_eV": -3.7, "upper_mark_eV": -0.8}}, "states_at_the_fermi_level_per_eV_per_atom": 0.59, "mean_states_per_eV_per_atom_in_ranges_from_the_fermi_level": {"−1.5 to 0 eV": 0.92, "−0.3 to 0 eV": 0.89, "0 to 0.3 eV": 0.63, "0 to 1.5 eV": 0.76}, "shares_at_the_fermi_level_percent": {"Y 4d": 44, "Co 3d": 25, "the rest": 30}, "states_at_the_fermi_level_per_eV_per_atom_of_its_element": {"Y 4d": 0.78, "Co 3d": 0.45}}, "ground_state": {"method": "r²SCAN", "program": "our DFT code", "energy_above_hull_meV_per_atom": 70, "magnetic_order": "antiferromagnetic"}, "notes_on_the_results": {"notes": ["Within 1.5 eV of the Fermi level the density of states, per eV and atom and averaged over about 0.1 eV, is highest (1.22) at the lower end of that range. Within 1.5 eV of the Fermi level it is lowest (0.59) at the Fermi level.", "The remaining notes are on the crystal's structure and ground state.", "Another structure of this formula, one from Alexandria in space group Cmcm, lies 55 meV per atom below the crystal."]}, "run_times": {"this_property": ["Our DFT code, r²SCAN single point with density of states (12 atoms, 10×10×10 k-mesh, 18×18×18 k-mesh for the density of states, spin-polarised): 5.5 min on 16 vCPUs (Intel Xeon)."]}}